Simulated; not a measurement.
{"title": "an adsorbed RuO₂ taking Cl from the terrace, and leaving as RuO₂Cl, on Ru(10-10) with 1 Cl on the cell's terrace", "sort": "a metal adatom's uptake of a ligand, and its desorption", "process": "chemical etching, by neutral molecules or atoms in a vacuum, with no ions, light or solvent", "equation": "*RuO₂ + *Cl → RuO₂Cl(g)", "notation": "A star marks an atom or group that is bound to the metal, and (g) one molecule in the gas. The adatom is written with every ligand that touches it, whether or not that also touches the terrace.", "surface": "Ru(10-10), with one Ru adatom as *RuO₂, and 1 further Cl on the terrace in each cell (1.1 per nm²). A learned potential relaxed 240 arrangements, and DFT 3 of the lowest that have just those ligands on the adatom, a further Cl near it and a whole terrace. The lowest that kept those ligands and the terrace in DFT is used, and another form may be lower.", "series": [{"series": "A metal's adatom takes a ligand from the terrace and desorbs (the element that it takes: Cl; the atoms of that element that it already has: 0; its other ligands, which are O atoms: 2; the atoms of that element on the cell's terrace: 1)", "what_changes": "the metal and its face", "here": "Ru on Ru(10-10)"}, {"series": "A metal's adatom takes a ligand from the terrace and desorbs (the metal and its face: Ru on Ru(10-10); the atoms of that element that it already has: 0; its other ligands, which are O atoms: 2; the atoms of that element on the cell's terrace: 1)", "what_changes": "the element that it takes", "here": "Cl"}, {"series": "A metal's adatom takes a ligand from the terrace and desorbs (the metal and its face: Ru on Ru(10-10); the element that it takes: Cl; its other ligands, which are O atoms: 2; the atoms of that element on the cell's terrace: 1)", "what_changes": "the atoms of that element that it already has", "here": 0}, {"series": "A metal's adatom takes a ligand from the terrace and desorbs (the metal and its face: Ru on Ru(10-10); the element that it takes: Cl; the atoms of that element that it already has: 0; the atoms of that element on the cell's terrace: 1)", "what_changes": "its other ligands, which are O atoms", "here": 2}, {"series": "A metal's adatom takes a ligand from the terrace and desorbs (the metal and its face: Ru on Ru(10-10); the element that it takes: Cl; the atoms of that element that it already has: 0; its other ligands, which are O atoms: 2)", "what_changes": "the atoms of that element on the cell's terrace", "here": 1}], "method": {"slab": "The slab was cut from the bulk crystal, with 8 atomic layers. The lowest 4 are held at the bulk's places. For this record DFT relaxed all but the 32 held atoms of the slab's 68 (Ru₆₅O₂Cl), in a periodic cell of 10.79 by 10.07 Å at 122° (0.92 nm²) that is 22.5 Å high.", "dft": "Plane-wave PAW DFT, with a cutoff of 540 eV (around which the plane waves fade out), a 3×3 mesh of k-points centred on Γ, Gaussian smearing of 0.2 eV and a dipole correction. Each gas is one molecule in a box, at the same cutoff. Structures were converged on r²SCAN+rVV10's own forces, to 0.03 eV/Å unless a doubt says otherwise, by our optimiser, in which a learned potential only chooses the next point. Each energy is then a single point with a search for lower electronic states, magnetic ones included.", "search": "Paths were searched with the potential PET-MAD (PET-MAD-S 1.6, learned from r²SCAN without spin), with D3(BJ) added. From 2 choices of reacting atoms it relaxed 96 poses with the bonds half made, tried to climb from 4 of them to saddles, and drove the bonds from 10 other starts, and found 11 paths, repeats included. The choices were of these sorts: with Cl pulled along the terrace; with Cl pulled off the terrace. 3 of the lowest paths were then tried in DFT. The record gives the lowest, preferring those without side reactions. Each saddle has a negative curvature in DFT, and was followed down on both sides. A lower path, or another reaction altogether, may exist. Beside those counts, a second search from 24 new starts, with another learned potential, offered DFT one further path. Lastly, a learned potential tried 260 hops, turns and uptakes, in search of a lower route, with any minima that the terrace's symmetry or an exchange of like atoms relates taken as one. That gave none that DFT confirmed as clearly lower.", "zero_point_terms": "They are harmonic, from the vibrations of 8 atoms at and around the reacting bonds, with all the others held.", "warnings": "The optimiser's points go through the program's interface for dynamics, which can warn of a trajectory's energy whenever the search jumps to an unrelated structure. A real change of electronic state at a given structure shows against its single point, and is then listed as a doubt."}, "known_errors": ["This sort of step hasn't been checked against measurements. In a related check of 14 measured bonds of H, O, Cl and I atoms to metals, r²SCAN+rVV10 overbound by a mean 12% (28% in the four with a halogen), where RPBE erred by 5%.", "In 25 such steps whose site and path were searched again, from other seeds and harder, the barrier moved by a mean 0.09 eV (16%). It fell by 0.1 to 0.2 eV in four, and rose by 0.1 to 0.5 eV in six. ", "Energies are electronic ones, extrapolated to no smearing, with no zero-point, thermal or entropy terms and no spin–orbit coupling. They hold for this slab and coverage, and the slab's size wasn't varied for this case.", "The adatom stands for one that a step edge, an ion or earlier etching has supplied, and the cost of making it isn't included. Real metals often etch through a thicker reacted layer, or as dimers and trimers, which weren't calculated."], "doubts": ["The leaving molecule has an open shell, for which semilocal DFT without spin–orbit coupling is less sure. That bears only on the energies to the gas.", "Some of these results are doubtful; see the notes after them."], "reacting_bonds": {"mechanism_searched": "The adatom binds one more Cl, which may also stay bound to the terrace. The path ends at the adsorbed RuO₂Cl, if that has a minimum, and the desorption is then given only as an energy.", "bonds_to_form": ["Ru65–Cl68"], "bonds_free_to_break_or_stay": ["Ru59–Cl68"]}, "outcome": "One saddle was found on the path. The step's largest rise is from the surface before the step to the products apart. At the path's end the new ligand is on 1 terrace atom.", "values": [{"quantity": "barrier", "definition": "The energy of the saddle less that of the surface before the step.", "eV": {"r²SCAN+rVV10": 0.53, "rev-vdW-DF2": 0.53, "RPBE": 0.5}, "agreement": "The slab's 2 methods with dispersion span 0.00 eV, or 0% of r²SCAN+rVV10's value.", "zero_point_term_to_add_eV": {"r²SCAN+rVV10": -0.01}}, {"quantity": "reverse barrier", "definition": "The energy of the saddle less that of the path's end.", "eV": {"r²SCAN+rVV10": 0.07, "rev-vdW-DF2": 0.06, "RPBE": -0.02}, "agreement": "The slab's 2 methods with dispersion span 0.01 eV.", "zero_point_term_to_add_eV": {"r²SCAN+rVV10": 0.0}}, {"quantity": "largest rise", "definition": "Each method's own largest rise from one state to a later one, between the reactants and the products, among the states that it calculated. In r²SCAN+rVV10 it's from the surface before the step to the products apart.", "eV": {"r²SCAN+rVV10": 7.2, "rev-vdW-DF2": 6.85, "RPBE": 5.2}, "agreement": "The slab's 2 methods with dispersion span 0.35 eV, or 5% of r²SCAN+rVV10's value.", "zero_point_term_to_add_eV": {"r²SCAN+rVV10": -0.03}}, {"quantity": "reaction energy", "definition": "The energy of the products apart less that of the surface before the step. It's negative where the step releases energy. The surface after was relaxed from this path's end, and may not be in its lowest form.", "eV": {"r²SCAN+rVV10": 7.2, "rev-vdW-DF2": 6.85, "RPBE": 5.2}, "agreement": "The slab's 2 methods with dispersion agree on the sign, and span 0.35 eV, or 5% of r²SCAN+rVV10's value. RPBE, without dispersion, has the same sign as r²SCAN+rVV10.", "zero_point_term_to_add_eV": {"r²SCAN+rVV10": -0.03}}, {"quantity": "reaction energy before anything leaves", "definition": "The energy of the path's end less that of the surface before the step. The path's end may not be the adsorbed product's lowest form.", "eV": {"r²SCAN+rVV10": 0.47, "rev-vdW-DF2": 0.47, "RPBE": 0.52}, "zero_point_term_to_add_eV": {"r²SCAN+rVV10": -0.01}}, {"quantity": "desorption energy of what leaves", "definition": "The energy of the products apart less that of the path's end. It includes the surface's relaxation afterwards, and no barrier to it was searched for. The path's end may not be the adsorbed product's lowest form.", "eV": {"r²SCAN+rVV10": 6.74, "rev-vdW-DF2": 6.38, "RPBE": 4.68}, "agreement": "The slab's 2 methods with dispersion agree on the sign, and span 0.36 eV, or 5% of r²SCAN+rVV10's value. RPBE, without dispersion, has the same sign as r²SCAN+rVV10.", "zero_point_term_to_add_eV": {"r²SCAN+rVV10": -0.03}}], "rate_constants": {"about": "log₁₀ of rates in s⁻¹ over one saddle at one site, by harmonic transition-state theory. Each takes its method's energies, and r²SCAN+rVV10's quantum vibrations of the atoms that the zero-point terms cover, with those under 50 cm⁻¹ raised to that. The spread is that of the methods with dispersion. It isn't the whole error, since tunnelling, other paths, anharmonic motion and the other atoms' entropy are left out. None is given where a barrier is too low for the theory, or from a molecule that the method binds by under 3kT. They haven't been checked against measurements, and aren't rates of growth or etching.", "tables": [{"of": "From the surface before the step over the saddle. The products lie above this saddle, so the whole step can be far slower.", "rates": [{"celsius": 25, "log10_per_second": {"r²SCAN+rVV10": 3.7, "rev-vdW-DF2": 3.7, "RPBE": 4.2}, "spread_in_decades": 0.0}, {"celsius": 250, "log10_per_second": {"r²SCAN+rVV10": 7.6, "rev-vdW-DF2": 7.6, "RPBE": 7.9}, "spread_in_decades": 0.0}, {"celsius": 600, "log10_per_second": {"r²SCAN+rVV10": 9.6, "rev-vdW-DF2": 9.6, "RPBE": 9.8}, "spread_in_decades": 0.0}]}, {"of": "Backwards from the path's end over the saddle.", "rates": [{"celsius": 25, "log10_per_second": {"r²SCAN+rVV10": 11.5, "rev-vdW-DF2": 11.6, "RPBE": null}, "spread_in_decades": 0.1}, {"celsius": 250, "log10_per_second": {"r²SCAN+rVV10": 11.9, "rev-vdW-DF2": 12.0, "RPBE": null}, "spread_in_decades": 0.1}, {"celsius": 600, "log10_per_second": {"r²SCAN+rVV10": 12.2, "rev-vdW-DF2": 12.3, "RPBE": null}, "spread_in_decades": 0.1}]}]}, "notes": ["A separate search found no form of the adsorbed product that lies more than 0.05 eV below the path's end in r²SCAN+rVV10.", "In rev-vdW-DF2 the atoms' moments differ much from r²SCAN+rVV10's in the surface before the step, the saddle, the path's end and the surface after the step.", "In RPBE the atoms' moments differ much from r²SCAN+rVV10's in the surface before the step, the saddle, the path's end and the surface after the step."], "states": {"about": "All of these are r²SCAN+rVV10's, unless a key names another method. An atom's number is its place in the cell, and a bonded neighbour is any atom within about 1.3 times the sum of the covalent radii, which at a saddle can be a mere contact. Energies count from the surface before the step, with any arriving gas far away. An imaginary wavenumber is from DFT's curvature along a direction that the optimiser's model gave, so its size is a lower limit. Atoms' moments are Hirshfeld's. Where a molecule has no bound empty level, its LUMO is a state of its box. A d band's centre is taken from 10 eV below the Fermi level to 5 eV above. The dipole is the whole cell's, and is positive where its positive end is on top.", "in_order": [{"state": "the surface before the step", "is": "a minimum", "energy_eV": 0.0, "lengths_Å": {"Ru65–Cl68": 4.64, "Ru59–Cl68": 2.39}, "bonded_neighbours_Å": {"Ru59": "Cl68 2.39, 8 Ru at 2.59 to 2.77", "Ru65": "O66 2.01, O67 2.01, Ru62 2.52, Ru63 2.52, Ru49 2.53, Ru55 2.54", "Cl68": "Ru59 2.39, Ru57 2.39"}, "bader_charges_e": {"Ru59": 0.14, "Ru65": 0.57, "Cl68": -0.48}, "moments_muB": {"cell": 1.05, "Ru59": -0.49, "Ru65": -0.02, "Cl68": 0.0}, "work_function_eV": 5.12, "d_band_centres_from_the_fermi_level_eV": {"Ru59": -1.81, "Ru65": -1.49}, "cell's_moment_by_method_muB": {"r²SCAN+rVV10": 1.1, "rev-vdW-DF2": 0.0, "RPBE": 0.0}, "dipole_e_Å": -0.13}, {"state": "the path's start", "is": "a minimum", "energy_eV": 0.0, "lengths_Å": {"Ru65–Cl68": 4.62, "Ru59–Cl68": 2.39}}, {"state": "the saddle", "is": "a saddle", "energy_eV": 0.53, "lengths_Å": {"Ru65–Cl68": 3.17, "Ru59–Cl68": 3.62}, "angles_deg": {"Ru59–Cl68–Ru65": 122}, "imaginary_wavenumber_per_cm": 64, "bonded_neighbours_Å": {"Ru59": "8 Ru at 2.59 to 2.72", "Ru65": "O67 2.01, O66 2.02, Ru62 2.52, Ru49 2.53, Ru63 2.53, Ru55 2.55", "Cl68": "Ru57 2.29"}, "bader_charges_e": {"Ru59": 0.01, "Ru65": 0.63, "Cl68": -0.5}, "moments_muB": {"cell": 0.71, "Ru59": -0.61, "Ru65": 0.05, "Cl68": 0.05}, "work_function_eV": 5.31, "dipole_e_Å": -0.22}, {"state": "the path's end", "is": "a minimum", "energy_eV": 0.47, "lengths_Å": {"Ru65–Cl68": 2.56, "Ru59–Cl68": 4.13}, "bonded_neighbours_Å": {"Ru59": "8 Ru at 2.58 to 2.73", "Ru65": "O67 2.02, O66 2.06, Ru49 2.52, Ru62 2.52, Ru63 2.56, Ru55 2.58, Cl68 2.56", "Cl68": "Ru57 2.39, Ru65 2.56"}, "bader_charges_e": {"Ru59": -0.01, "Ru65": 0.68, "Cl68": -0.49}, "moments_muB": {"cell": 0.74, "Ru59": -0.65, "Ru65": 0.07, "Cl68": 0.03}, "work_function_eV": 5.24, "dipole_e_Å": -0.19}, {"state": "the surface after the step", "is": "a minimum", "bonded_neighbours_Å": {"Ru59": "8 Ru at 2.60 to 2.70"}, "bader_charges_e": {"Ru59": -0.05}, "moments_muB": {"cell": 0.0, "Ru59": -0.77}, "work_function_eV": 4.86, "cell's_moment_by_method_muB": {"r²SCAN+rVV10": 0.0, "rev-vdW-DF2": 0.0, "RPBE": 0.0}, "dipole_e_Å": 0.01}, {"state": "the leaving gas", "is": "a molecule of RuO₂Cl", "lengths_Å": {"Ru65–Cl68": 2.19}, "bonded_neighbours_Å": {"Ru65": "O66 1.66, O67 1.66, Cl68 2.19", "Cl68": "Ru65 2.19"}, "bader_charges_e": {"Ru65": 1.65, "Cl68": -0.39}, "moments_muB": {"molecule": 1.0, "Ru65": 0.69, "Cl68": 0.18}, "homo_lumo_gap_eV": {"r²SCAN+rVV10": 1.36}}]}, "structures": {"about": "Positions in Å of the reacting groups and the atoms that hold them, with the vacuum along +z. The minima and saddles are r²SCAN+rVV10's. The slab is periodic in its plane, so two bonded atoms may be printed a cell apart.", "the path's start": "Ru49 4.05 5.36 12.97; Ru55 1.35 5.29 12.97; Ru57 5.43 7.45 13.76; Ru59 8.08 7.45 13.74; Ru61 0.06 7.40 13.83; Ru62 2.69 3.19 13.75; Ru63 2.69 7.44 13.76; Ru64 5.35 3.23 13.82; Ru65 2.70 5.31 15.12; O66 1.53 6.93 15.29; O67 3.89 3.69 15.26; Cl68 6.77 7.43 15.73", "the saddle": "Ru49 4.05 5.35 12.96; Ru55 1.34 5.28 12.98; Ru57 5.40 7.48 13.77; Ru59 8.12 7.43 13.70; Ru61 0.04 7.40 13.83; Ru62 2.69 3.20 13.76; Ru63 2.68 7.45 13.74; Ru64 5.36 3.24 13.82; Ru65 2.73 5.32 15.12; O66 1.53 6.94 15.27; O67 3.90 3.69 15.26; Cl68 5.36 6.87 15.98", "the path's end": "Ru49 4.04 5.34 12.95; Ru55 1.34 5.28 12.98; Ru57 5.39 7.45 13.77; Ru59 8.12 7.44 13.70; Ru61 0.02 7.39 13.84; Ru62 2.67 3.20 13.77; Ru63 2.69 7.47 13.74; Ru64 5.37 3.23 13.82; Ru65 2.77 5.33 15.13; O66 1.49 6.94 15.23; O67 3.92 3.68 15.24; Cl68 4.72 6.75 15.96"}, "notes_on_the_results": {"doubts": ["In r²SCAN+rVV10 this slab is slightly lower with weak magnetic moments, which are probably an artefact of the functional.", "The program warned of the electronic state or energy of the saddle (unconfirmed state)."]}, "run_times": ["search for an adatom's site with the learned potential PET-MAD and D3(BJ), 2 runs (68 atoms): 432 to 870 s each on 16 vCPUs (Intel Xeon).", "r²SCAN+rVV10 relaxation, with the learned potential PET-MAD choosing the steps, 11 runs (64 to 68 atoms): 262 to 2,261 s each on 16 vCPUs (AMD EPYC, AMD EPYC 9755, Intel Xeon).", "r²SCAN+rVV10 single point, with a search for lower electronic states, 14 runs (64 to 68 atoms): 1,278 to 4,784 s each on 16 vCPUs (AMD EPYC, AMD EPYC 9755, Intel Xeon, Intel Xeon 6975P-C, Intel Xeon Platinum 8488C).", "r²SCAN+rVV10 relaxations of a molecule in the DFT code, from several shapes and spins (4 atoms): 1,563 s on 8 vCPUs (Intel Xeon).", "search for the step's paths with the learned potential PET-MAD and D3(BJ) (68 atoms): 423 s on 16 vCPUs (Intel Xeon).", "starts for a second search with the learned potential PET-MAD and D3(BJ) (68 atoms): 162 s on 8 vCPUs (Intel Xeon).", "searches for saddles and their ends with a learned potential, and not DFT, 6 runs (68 atoms): 11 to 71 s each on one shared H100.", "single points on a second search's paths with the learned potential PET-MAD and D3(BJ) (68 atoms): 38 s on 4 vCPUs (Intel Xeon).", "r²SCAN+rVV10 search for saddles and their ends in the DFT code, with the learned potential PET-MAD choosing the steps (68 atoms): 3,315 s on 16 vCPUs (AMD EPYC).", "r²SCAN+rVV10 relaxation of a molecule in the DFT code, with the learned potential PET-MAD choosing the steps, 2 runs (4 atoms): 75 to 208 s each on 8 vCPUs (AMD EPYC, Intel Xeon).", "r²SCAN+rVV10 single point of a molecule in the DFT code, with a search for lower electronic states, 2 runs (4 atoms): 43 to 44 s each on 8 vCPUs (AMD EPYC, AMD EPYC 9755).", "rev-vdW-DF2 single point of a molecule in the DFT code, with a search for lower electronic states (4 atoms): 47 s on 8 vCPUs (AMD EPYC 9755).", "RPBE single point of a molecule in the DFT code, with a search for lower electronic states (4 atoms): 20 s on 8 vCPUs (AMD EPYC 9755).", "rev-vdW-DF2 single point, with a search for lower electronic states, 2 runs (68 atoms): 440 to 587 s each on 16 vCPUs (Intel Xeon, Intel Xeon Platinum 8488C).", "RPBE single point, with a search for lower electronic states, 2 runs (68 atoms): 404 to 471 s each on 16 vCPUs (Intel Xeon 6975P-C).", "rev-vdW-DF2 single points on 3 structures in the DFT code, with a search for lower electronic states (68 atoms): 2,041 s on 16 vCPUs (Intel Xeon Platinum 8488C).", "RPBE single points on 3 structures in the DFT code, with a search for lower electronic states (68 atoms): 1,260 s on 16 vCPUs (Intel Xeon 6975P-C).", "r²SCAN+rVV10 force constants by finite differences in the DFT code, 4 runs (64 to 68 atoms): 2,731 to 8,593 s each on 16 vCPUs (Intel Xeon 6975P-C, Intel Xeon Platinum 8375C, Intel Xeon Platinum 8488C).", "r²SCAN+rVV10 force constants by finite differences in the DFT code (4 atoms): 337 s on 8 vCPUs (Intel Xeon 6975P-C).", "relaxations with a learned potential, and not DFT (68 atoms): 1 s on one shared H100.", "r²SCAN+rVV10 rough relaxation of a proposed saddle across its mode in the DFT code, with the learned potential PET-MAD choosing the steps (68 atoms): 944 s on 16 vCPUs (AMD EPYC 9755)."]}